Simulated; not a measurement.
{"formula": "C11H19NO8", "space_group": "P2_1", "property": "orbital make-up of the electronic states", "method": {"name": "r²SCAN+rVV10, with Löwdin's projections of the states", "program": "our DFT code", "known_error": "In our tests on 61 crystals, our DFT code and VASP agreed within 0.05 eV on a centre and 1 point on a share nine times in ten, but another choice of orbitals often changes a share by 10 to 60% of itself, and typically moves a centre by 0.1 eV, or by 0.3 for an early metal's d and 0.7 for a metal's p."}, "notes": ["Our DFT code projects the states on free atoms' orbitals, made orthogonal by Löwdin's method, and our own script averages over energy, so counts and shares are approximate.", "A shell's centre is the mean energy of the middle 80% of its filled states, over all its element's atoms, and its marks are the means around their 10% and 90% points. Its count includes its share of the bonds, so a formally empty shell has one too.", "Energies are from the valence-band top, and states are counted down to −12 eV. A shell may have gaps between its marks, so its centre is a mean and needn't be a level. Weight in a distant band can pull a mark far out, and the centre too.", "The shares of the highest filled and the lowest empty state are means over any states that are degenerate with them. Those within 0.3 eV can differ, since a flatter band nearby can outweigh that state.", "The rest of the states lies in shells that aren't named, such as most elements' outer s, or in no orbital, as between the atoms.", "The remaining notes are on the crystal's structure and ground state.", "In a crystal of molecules, the gap in r²SCAN+rVV10 was typically 35 to 45% narrower than by G₀W₀ in our tests."], "caution": "Some of these results are doubtful; see the notes after them.", "values": {"filled_shells": {"C 2p": {"electrons_per_atom": 2.6, "centre_eV": -6.03, "lower_mark_eV": -9.3, "upper_mark_eV": -2.8}, "H 1s": {"electrons_per_atom": 0.6, "centre_eV": -6.2, "lower_mark_eV": -10.2, "upper_mark_eV": -3.5}, "O 2p": {"electrons_per_atom": 4.7, "centre_eV": -4.34, "lower_mark_eV": -8.9, "upper_mark_eV": -1.4}, "N 2p": {"electrons_per_atom": 2.5, "centre_eV": -6.88, "lower_mark_eV": -9.0, "upper_mark_eV": -4.5}}, "shares_within_0.3_eV_of_the_valence_band_top_percent": {"O 2p": 51, "C 2p": 45, "H 1s": 1, "the rest": 3}, "shares_within_0.3_eV_of_the_conduction_band_bottom_percent": {"C 2p": 63, "O 2p": 29, "H 1s": 3, "the rest": 5}, "shares_of_the_highest_filled_state_percent": {"O 2p": 51, "C 2p": 45, "H 1s": 2, "the rest": 3}, "shares_of_the_lowest_empty_state_percent": {"C 2p": 63, "O 2p": 29, "H 1s": 4, "the rest": 5}}, "structure": {"cell": {"a": 7.236, "b": 8.884, "c": 10.034, "beta": 95.68}, "sites": [["C", "2a", 0.006, 0, 0.218], ["C", "2a", 0.0373, 0.4274, 0.3498], ["C", "2a", 0.0516, 0.8884, 0.135], ["C", "2a", 0.1179, 0.3456, 0.9542], ["C", "2a", 0.183, 0.5437, 0.8236], ["C", "2a", 0.1901, 0.1898, 0.9163], ["C", "2a", 0.2, 0.6445, 0.4508], ["C", "2a", 0.2874, 0.3856, 0.5224], ["C", "2a", 0.3535, 0.4781, 0.299], ["C", "2a", 0.3725, 0.1464, 0.9946], ["C", "2a", 0.4703, 0.4241, 0.6042], ["H", "2a", 0.0125, 0.9979, 0.7345], ["H", "2a", 0.0522, 0.3105, 0.3208], ["H", "2a", 0.0582, 0.9379, 0.5734], ["H", "2a", 0.0817, 0.1093, 0.9376], ["H", "2a", 0.0986, 0.3471, 0.061], ["H", "2a", 0.1061, 0.6435, 0.5289], ["H", "2a", 0.141, 0.7081, 0.3641], ["H", "2a", 0.1771, 0.3845, 0.5891], ["H", "2a", 0.2284, 0.0396, 0.3466], ["H", "2a", 0.2994, 0.2717, 0.4828], ["H", "2a", 0.3108, 0.8408, 0.1954], ["H", "2a", 0.2984, 0.5513, 0.2174], ["H", "2a", 0.3222, 0.2383, 0.7598], ["H", "2a", 0.3348, 0.6878, 0.4891], ["H", "2a", 0.3585, 0.3622, 0.2639], ["H", "2a", 0.4077, 0.0326, 0.9626], ["H", "2a", 0.4892, 0.5174, 0.3404], ["H", "2a", 0.4836, 0.1423, 0.1766], ["H", "2a", 0.4816, 0.2233, 0.9675], ["O", "2a", 0.0938, 0.0662, 0.3268], ["O", "2a", 0.2044, 0.8085, 0.1286], ["O", "2a", 0.2103, 0.1819, 0.7782], ["O", "2a", 0.2537, 0.4579, 0.9289], ["O", "2a", 0.2758, 0.641, 0.7754], ["O", "2a", 0.3564, 0.1515, 0.1338], ["O", "2a", 0.4257, 0.0245, 0.4324], ["O", "2a", 0.503, 0.341, 0.706], ["N", "2a", 0.2233, 0.4854, 0.4062]], "relaxed_in": "r²SCAN+rVV10", "starting_structure": "a measured one from the Crystallography Open Database"}, "ground_state": {"method": "r²SCAN+rVV10", "program": "our DFT code", "energy_above_hull_meV_per_atom": 199, "magnetic_order": "none"}, "notes_on_the_results": {"notes": ["What a shell has below the lowest energy that is counted, as in the 2s bands of N, O and F, is left out, so its count can be short. That limit may run through a band here, so the marks and centres of H 1s may depend on it.", "The remaining notes are on the crystal's structure and ground state.", "Its volume ends 6% smaller than in the measured structure from which it began. The calculation leaves out thermal and zero-point expansion."]}, "run_times": {"this_property": ["Our DFT code, r²SCAN+rVV10 single point with density of states (78 atoms, 36 k-points, 336-point k-mesh for the density of states): 11 min on 16 vCPUs (Intel Xeon)."]}}